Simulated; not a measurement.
{"formula": "C14H9Cu2N5S2", "space_group": "P2_1", "property": "one free layer's structure and bands, and the energy to peel it off the crystal", "method": {"name": "r²SCAN+rVV10, with HSE06 for the gap that is marked so", "program": "dft", "known_error": "In our tests its exfoliation energies lay within the wide scatter of measurements for three crystals and 35% under the one measurement for a fourth, the gaps of 11 monolayers were on average a fifth narrower than tunnelling spectra give on a substrate (which itself narrows them), and the ionisation energies of three dichalcogenides were within 0.15 eV of the usual values on a substrate, so that with the narrow gaps their affinities came out 0.4 to 0.6 eV too large, while wide-gap BN's ionisation energy was 1.5 eV too small. Those tests were all without HSE06."}, "notes": ["Energies are for each Å² that the layer has in the crystal.", "The layers touch through hydrogen atoms and may be held by hydrogen bonds, which hold none of the crystals in our tests.", "X lies along the layer's a, and Y along its b.", "The layer's values leave out spin–orbit coupling.", "The shortest contact between the crystal's layers is H–S.", "The layer was relaxed with about 14 Å of vacuum between its images, keeping its symmetry, and wasn't tested for distortions or unstable vibrations. Its cell is converged to about 0.3% by its stress, with any steps made between relaxations in fixed cells.", "The space group and the ground state are the bulk crystal's, as are the sizes of the errors in the later notes, though their warnings about the method hold for the layer too.", "The remaining notes are on the crystal's structure and ground state.", "r²SCAN+rVV10 puts Cu's and Ag's filled d levels too high, so such a compound's gap is typically 0.6 to 1.1 eV too narrow, and can close."], "caution": "Some of these results are doubtful; see the notes after them.", "values": {"exfoliation_energy_meV_per_Å2": 26.2, "exfoliation_energy_meV_per_atom": 33, "exfoliation_energy_without_relaxing_the_layer_meV_per_Å2": 34.5, "layer_band_gap_eV": 1.07, "layer_gap_is_direct": false, "layer_least_direct_gap_eV": 1.19, "layer_valence_top_at": "X", "layer_conduction_bottom_at": "Γ", "layer_band_gap_hse06_eV": 2.04, "layer_ionisation_energy_eV": 3.12, "layer_electron_affinity_eV": 2.05, "layer_magnetic_order": "none", "layer_thickness_between_outermost_nuclei_Å": 12.39, "layer_strain_when_freed_percent": {"least": -3.9, "greatest": -1.9}, "layer_spacing_in_the_crystal_Å": 8.45, "shortest_contact_between_layers_Å": 2.4}, "structure": {"free_layer": {"layer_group_in_its_standard_setting": "p2_111", "cell": {"a": 5.741, "b": 13.377, "gamma": 90.0}, "columns": ["element", "x", "y", "height_Å"], "atoms": [["Cu", 0.7434, 0.1928, -0.769], ["Cu", 0.0003, 0.4213, -0.002], ["Cu", 0.9997, 0.9213, 0.002], ["Cu", 0.2566, 0.6928, 0.769], ["C", 0.2178, 0.2664, -5.322], ["C", 0.369, 0.1881, -5.048], ["C", 0.0398, 0.2824, -4.405], ["C", 0.3435, 0.1291, -3.897], ["C", 0.5553, 0.5046, -3.295], ["C", 0.0086, 0.2227, -3.26], ["C", 0.7436, 0.3381, -3.176], ["C", 0.1647, 0.1453, -2.991], ["C", 0.3701, 0.5665, -2.972], ["C", 0.5557, 0.4061, -2.824], ["C", 0.1919, 0.5292, -2.186], ["C", 0.3707, 0.3756, -2.016], ["C", 0.4892, 0.9882, -0.745], ["C", 0.7286, 0.727, -0.512], ["C", 0.2714, 0.2271, 0.512], ["C", 0.5108, 0.4883, 0.745], ["C", 0.6293, 0.8756, 2.016], ["C", 0.8081, 0.0292, 2.186], ["C", 0.4443, 0.9061, 2.824], ["C", 0.6299, 0.0665, 2.972], ["C", 0.8353, 0.6453, 2.991], ["C", 0.2564, 0.8381, 3.176], ["C", 0.9914, 0.7227, 3.26], ["C", 0.4447, 0.0046, 3.295], ["C", 0.6565, 0.6291, 3.897], ["C", 0.9602, 0.7824, 4.405], ["C", 0.631, 0.6881, 5.048], ["C", 0.7822, 0.7664, 5.322], ["N", 0.8703, 0.3544, -4.316], ["N", 0.8217, 0.2586, -2.52], ["N", 0.1927, 0.4356, -1.688], ["N", 0.3054, 0.9664, -0.329], ["N", 0.5351, 0.709, -0.23], ["N", 0.4649, 0.209, 0.23], ["N", 0.6946, 0.4664, 0.329], ["N", 0.8073, 0.9356, 1.688], ["N", 0.1783, 0.7585, 2.52], ["N", 0.1297, 0.8544, 4.316], ["H", 0.2395, 0.3134, -6.195], ["H", 0.5119, 0.1729, -5.725], ["H", 0.835, 0.4076, -4.997], ["H", 0.701, 0.5339, -3.862], ["H", 0.4692, 0.0707, -3.694], ["H", 0.3651, 0.6438, -3.289], ["H", 0.1523, 0.1013, -2.084], ["H", 0.0462, 0.5759, -1.898], ["H", 0.3673, 0.3006, -1.62], ["H", 0.6327, 0.8006, 1.62], ["H", 0.9538, 0.0759, 1.898], ["H", 0.8477, 0.6013, 2.084], ["H", 0.6349, 0.1438, 3.289], ["H", 0.5308, 0.5707, 3.694], ["H", 0.299, 0.0339, 3.862], ["H", 0.165, 0.9075, 4.997], ["H", 0.4881, 0.6728, 5.725], ["H", 0.7605, 0.8134, 6.195], ["S", 0.7469, 0.0202, -1.326], ["S", 0.9996, 0.758, -0.842], ["S", 0.0004, 0.258, 0.842], ["S", 0.2531, 0.5202, 1.326]], "relaxed_in": "r²SCAN+rVV10"}, "bulk_crystal": {"cell": {"a": 5.855, "b": 13.924, "c": 8.477, "beta": 94.64}, "sites": [["Cu", "2a", 0.0164, 0, 0.1201], ["Cu", "2a", 0.3069, 0.737, 0.9309], ["C", "2a", 0.0067, 0.7792, 0.6485], ["C", "2a", 0.0274, 0.2736, 0.5174], ["C", "2a", 0.1252, 0.0248, 0.457], ["C", "2a", 0.1512, 0.3286, 0.2669], ["C", "2a", 0.2083, 0.1794, 0.9544], ["C", "2a", 0.2127, 0.3156, 0.604], ["C", "2a", 0.2475, 0.0511, 0.5968], ["C", "2a", 0.2827, 0.692, 0.5691], ["C", "2a", 0.336, 0.3713, 0.3523], ["C", "2a", 0.3663, 0.3653, 0.5181], ["C", "2a", 0.388, 0.0985, 0.3085], ["C", "2a", 0.4434, 0.1063, 0.5908], ["C", "2a", 0.4769, 0.4347, 0.9476], ["C", "2a", 0.4836, 0.6318, 0.5567], ["N", "2a", 0.15, 0.7188, 0.437], ["N", "2a", 0.1942, 0.0476, 0.314], ["N", "2a", 0.2026, 0.7284, 0.6997], ["N", "2a", 0.2883, 0.4569, 0.9069], ["N", "2a", 0.4, 0.2047, 0.9716], ["H", "2a", -0.0328, 0.9843, 0.4571], ["H", "2a", 0.1352, 0.3323, 0.1391], ["H", "2a", 0.1632, 0.6954, 0.3244], ["H", "2a", 0.1873, 0.0295, 0.709], ["H", "2a", 0.2364, 0.3103, 0.7314], ["H", "2a", 0.4625, 0.4086, 0.2887], ["H", "2a", 0.4429, 0.1135, 0.1926], ["H", "2a", 0.5137, 0.3993, 0.5807], ["H", "2a", 0.4661, 0.6296, 0.2993], ["S", "2a", 0.056, 0.6393, 0.0611], ["S", "2a", 0.2603, 0.903, 0.9908]], "relaxed_in": "r²SCAN+rVV10", "starting_structure": "a measured one from the Crystallography Open Database"}}, "ground_state": {"method": "r²SCAN+rVV10", "program": "dft", "energy_above_hull_meV_per_atom": 214, "magnetic_order": "none"}, "notes_on_the_results": {"notes": ["The layer changes its shape when it's freed, with atoms moving by up to 3.8 Å.", "Where the edges lie is less sure than the gap, since other valleys may come close.", "In HSE06, by the DFT code, at the same positions and without spin–orbit coupling, the layer's gap is 2.04 eV, indirect by 0.14 eV. The crystal's gap in HSE06 is 2.37 eV."]}, "run_times": {"this_property": ["r²SCAN+rVV10 single point, 5 runs (64 atoms): from 29 s (8 k-points, cell with vacuum) to 38 s (32 k-points) on 16 vCPUs (Intel Xeon), summing to 2.9 min.", "r²SCAN+rVV10 relaxation in a fixed cell, 5 runs (64 atoms, 8 k-points, cell with vacuum): from 2.4 min (23 steps) to 5.9 min (33 steps) on 16 vCPUs, summing to 17 min.", "r²SCAN+rVV10 single point with band energies, 2 runs (64 atoms, 8 k-points, cell with vacuum): 2.0 min (bands at 30 k-points) and 2.8 min (bands at 50 k-points) on 16 vCPUs (Intel Xeon).", "HSE06 single point with band energies (64 atoms, 4 k-points, bands at 2 k-points, cell with vacuum): 62 s on 32 vCPUs (AMD EPYC).", "HSE06 single point (64 atoms, 16 k-points): 28 s on 32 vCPUs (AMD EPYC).", "Together these used 7.4 vCPU-hours."]}}